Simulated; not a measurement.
{"formula": "Ca2NiCuAs2", "space_group": "P-6m2", "property": "orbital make-up of the electronic states", "method": {"name": "r²SCAN, with Löwdin's projections of the states", "program": "our DFT code", "known_error": "In our tests on 61 crystals, our DFT code and VASP agreed within 0.05 eV on a centre and 1 point on a share nine times in ten, but another choice of orbitals often changes a share by 10 to 60% of itself, and typically moves a centre by 0.1 eV, or by 0.3 for an early metal's d and 0.7 for a metal's p."}, "notes": ["Our DFT code projects the states on free atoms' orbitals, made orthogonal by Löwdin's method, and our own script averages over energy, so counts and shares are approximate.", "A shell's centre is the mean energy of the middle 80% of its filled states, over all its element's atoms, and its marks are the means around their 10% and 90% points. Its count includes its share of the bonds, so a formally empty shell has one too.", "Energies are from the Fermi level, and states are counted down to −12 eV, or −17 for As 4s and As 4p. A shell may have gaps between its marks, so its centre is a mean and needn't be a level. Weight in a distant band can pull a mark far out, and the centre too.", "Densities of states are of both spins, and are converged to about 5%, except beside narrow peaks and in dips. Those at the Fermi level are averaged over about 0.1 eV, so beside a steep edge they take in its tail.", "The rest of the states lies in shells that aren't named, such as most elements' outer s, or in no orbital, as between the atoms. Most metals' empty p shells aren't projected on, so their neighbours' counts and shares take in part of that weight.", "The empty d shell of Ca is projected on for the shares, and not for the counts.", "The d shell of Ca is wide enough to take in part of the neighbours' states, so its weight at the Fermi level can be too high."], "values": {"filled_shells": {"Ni 3d": {"electrons_per_atom": 9.0, "centre_eV": -1.31, "lower_mark_eV": -3.0, "upper_mark_eV": -0.4}, "Cu 3d": {"electrons_per_atom": 9.8, "centre_eV": -3.16, "lower_mark_eV": -4.1, "upper_mark_eV": -1.9}, "As 4s": {"electrons_per_atom": 1.7, "centre_eV": -11.14, "lower_mark_eV": -11.6, "upper_mark_eV": -8.2}, "As 4p": {"electrons_per_atom": 4.6, "centre_eV": -3.03, "lower_mark_eV": -5.0, "upper_mark_eV": -0.7}}, "states_at_the_fermi_level_per_eV_per_atom": 0.38, "mean_states_per_eV_per_atom_in_ranges_from_the_fermi_level": {"−1.5 to 0 eV": 1.12, "−0.3 to 0 eV": 0.75, "0 to 0.3 eV": 0.23, "0 to 1.5 eV": 0.25}, "shares_at_the_fermi_level_percent": {"Ni 3d": 47, "As 4p": 30, "Ca 3d": 12, "Cu 3d": 5, "As 4s": 1, "the rest": 6}, "states_at_the_fermi_level_per_eV_per_atom_of_its_element": {"Ca 3d": 0.14, "Ni 3d": 1.07, "Cu 3d": 0.11, "As 4s": 0.009, "As 4p": 0.34}}, "structure": {"cell": {"a": 4.055, "c": 8.26}, "sites": [["Ca", "2g", 0, 0, 0.2456], ["Ni", "1c", "1/3", "2/3", 0], ["Cu", "1f", "2/3", "1/3", 0.5], ["As", "1d", "1/3", "2/3", 0.5], ["As", "1e", "2/3", "1/3", 0]], "relaxed_in": "r²SCAN", "starting_structure": "a calculated one from the Open Quantum Materials Database"}, "ground_state": {"method": "r²SCAN", "program": "our DFT code", "energy_above_hull_meV_per_atom": 5, "magnetic_order": "none"}, "notes_on_the_results": {"notes": ["Within 1.5 eV of the Fermi level the density of states, per eV and atom and averaged over about 0.1 eV, is highest (2.34) at −1.30 eV. It stays above half of that from −1.48 to −0.78 eV. Within 1.5 eV of the Fermi level it is lowest (0.085) at +0.75 eV."]}, "run_times": {"this_property": ["Our DFT code, r²SCAN single point with density of states, 2 runs (6 atoms, 500 k-points, 2,888-point k-mesh for the density of states): 51 to 53 s each on 4 vCPUs (AMD EPYC).", "Of these, the runs added for the analysis of the shells (methods run: r²SCAN) used 3.5 vCPU-minutes.", "Of these, the runs added for the analysis of the Fermi level (methods run: r²SCAN) used 3.4 vCPU-minutes.", "A calculation may also rest on runs that weren't added for it."]}}